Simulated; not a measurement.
{"formula": "C26H36N2O12Zn3", "space_group": "P-1", "property": "electric field gradients and quadrupole couplings", "method": {"name": "r²SCAN+rVV10", "program": "dft", "known_error": "In our tests on 74 crystals, 83 quadrupole couplings of various elements lay typically 10% from the measured ones, and within 25% four times in five, though small ones can be far off."}, "notes": ["The gradients are for atoms at rest. Vzz is the tensor's principal value of largest size. A coupling is the size of eQVzz/h, for the isotope's tabulated quadrupole moment Q (Stone, IAEA, INDC(NDS)-0833, 2021). A site's number counts its element's sites in the structure's order.", "Our tests had no ²H, and no ¹⁴N in a molecule. Where water or a CH₃, NH₃ or NH₄ group turns, a measured coupling is an average, and can be far smaller.", "The remaining notes are on the crystal's structure and ground state.", "In a crystal of molecules, the gap in r²SCAN+rVV10 was typically 35 to 45% narrower than by G₀W₀ in our tests."], "caution": "Some of these results are doubtful; see the notes after them.", "values": {"sites": {"N": {"Vzz_1e21_V_per_m2": -5.21, "asymmetry": 0.08, "Vzz_axis": "at 58° to its shortest bond (to C)", "isotope": "14N", "quadrupole_coupling_size_MHz": 2.57, "highest_NQR_line_MHz": 1.98}, "H1": {"Vzz_1e21_V_per_m2": 2.82, "asymmetry": 0.03, "isotope": "2H", "quadrupole_coupling_size_MHz": 0.195, "highest_NQR_line_MHz": 0.148}, "H2": {"Vzz_1e21_V_per_m2": 2.8, "asymmetry": 0.02, "isotope": "2H", "quadrupole_coupling_size_MHz": 0.194, "highest_NQR_line_MHz": 0.146}, "H3": {"Vzz_1e21_V_per_m2": 2.79, "asymmetry": 0.04, "isotope": "2H", "quadrupole_coupling_size_MHz": 0.193, "highest_NQR_line_MHz": 0.147}, "H4": {"Vzz_1e21_V_per_m2": 2.79, "asymmetry": 0.03, "isotope": "2H", "quadrupole_coupling_size_MHz": 0.193, "highest_NQR_line_MHz": 0.146}, "H5": {"Vzz_1e21_V_per_m2": 2.86, "asymmetry": 0.05, "isotope": "2H", "quadrupole_coupling_size_MHz": 0.198, "highest_NQR_line_MHz": 0.151}, "H6": {"Vzz_1e21_V_per_m2": 2.69, "asymmetry": 0.04, "isotope": "2H", "quadrupole_coupling_size_MHz": 0.186, "highest_NQR_line_MHz": 0.142}, "H7": {"Vzz_1e21_V_per_m2": 2.71, "asymmetry": 0.03, "isotope": "2H", "quadrupole_coupling_size_MHz": 0.187, "highest_NQR_line_MHz": 0.142}, "H8": {"Vzz_1e21_V_per_m2": 2.83, "asymmetry": 0.04, "isotope": "2H", "quadrupole_coupling_size_MHz": 0.195, "highest_NQR_line_MHz": 0.148}, "H9": {"Vzz_1e21_V_per_m2": 2.71, "asymmetry": 0.04, "isotope": "2H", "quadrupole_coupling_size_MHz": 0.187, "highest_NQR_line_MHz": 0.142}, "H10": {"Vzz_1e21_V_per_m2": 2.74, "asymmetry": 0.07, "isotope": "2H", "quadrupole_coupling_size_MHz": 0.189, "highest_NQR_line_MHz": 0.145}, "H11": {"Vzz_1e21_V_per_m2": 2.79, "asymmetry": 0.04, "isotope": "2H", "quadrupole_coupling_size_MHz": 0.193, "highest_NQR_line_MHz": 0.146}, "H12": {"Vzz_1e21_V_per_m2": 2.71, "asymmetry": 0.04, "isotope": "2H", "quadrupole_coupling_size_MHz": 0.187, "highest_NQR_line_MHz": 0.142}, "H13": {"Vzz_1e21_V_per_m2": 2.82, "asymmetry": 0.03, "isotope": "2H", "quadrupole_coupling_size_MHz": 0.195, "highest_NQR_line_MHz": 0.148}, "H14": {"Vzz_1e21_V_per_m2": 2.73, "asymmetry": 0.02, "isotope": "2H", "quadrupole_coupling_size_MHz": 0.189, "highest_NQR_line_MHz": 0.143}, "H15": {"Vzz_1e21_V_per_m2": 2.75, "asymmetry": 0.04, "isotope": "2H", "quadrupole_coupling_size_MHz": 0.19, "highest_NQR_line_MHz": 0.144}, "H16": {"Vzz_1e21_V_per_m2": 2.74, "asymmetry": 0.07, "isotope": "2H", "quadrupole_coupling_size_MHz": 0.189, "highest_NQR_line_MHz": 0.145}, "H17": {"Vzz_1e21_V_per_m2": 2.87, "asymmetry": 0.03, "isotope": "2H", "quadrupole_coupling_size_MHz": 0.198, "highest_NQR_line_MHz": 0.15}, "H18": {"Vzz_1e21_V_per_m2": 2.78, "asymmetry": 0.03, "isotope": "2H", "quadrupole_coupling_size_MHz": 0.192, "highest_NQR_line_MHz": 0.146}, "Zn1": {"Vzz_1e21_V_per_m2": -2.91, "asymmetry": 0.09, "isotope": "67Zn", "quadrupole_coupling_size_MHz": 8.58, "highest_NQR_line_MHz": 2.57}, "Zn2": {"Vzz_1e21_V_per_m2": -3.97, "asymmetry": 0.51, "isotope": "67Zn", "quadrupole_coupling_size_MHz": 11.7, "highest_NQR_line_MHz": 3.36}, "C1": {"Vzz_1e21_V_per_m2": 3.93, "asymmetry": 0.64}, "C2": {"Vzz_1e21_V_per_m2": 4.08, "asymmetry": 0.52}, "C3": {"Vzz_1e21_V_per_m2": 0.83, "asymmetry": 0.78}, "C4": {"Vzz_1e21_V_per_m2": -0.84, "asymmetry": 0.88}, "C5": {"Vzz_1e21_V_per_m2": 3.04, "asymmetry": 0.04}, "C6": {"Vzz_1e21_V_per_m2": 3.96, "asymmetry": 0.06}, "C7": {"Vzz_1e21_V_per_m2": 0.83, "asymmetry": 0.77}, "C8": {"Vzz_1e21_V_per_m2": 0.78, "asymmetry": 0.45}, "C9": {"Vzz_1e21_V_per_m2": 2.75, "asymmetry": 0.3}, "C10": {"Vzz_1e21_V_per_m2": -2.9, "asymmetry": 0.93}, "C11": {"Vzz_1e21_V_per_m2": -0.78, "asymmetry": 0.99}, "C12": {"Vzz_1e21_V_per_m2": 4.02, "asymmetry": 0.49}, "C13": {"Vzz_1e21_V_per_m2": 2.79, "asymmetry": 0.91}, "O1": {"Vzz_1e21_V_per_m2": -13.2, "asymmetry": 0.59, "isotope": "17O", "quadrupole_coupling_size_MHz": 8.16, "highest_NQR_line_MHz": 2.31}, "O2": {"Vzz_1e21_V_per_m2": -13.8, "asymmetry": 0.18, "isotope": "17O", "quadrupole_coupling_size_MHz": 8.56, "highest_NQR_line_MHz": 2.55}, "O3": {"Vzz_1e21_V_per_m2": 11.1, "asymmetry": 0.54, "isotope": "17O", "quadrupole_coupling_size_MHz": 6.9, "highest_NQR_line_MHz": 1.97}, "O4": {"Vzz_1e21_V_per_m2": 10.6, "asymmetry": 0.93, "isotope": "17O", "quadrupole_coupling_size_MHz": 6.57, "highest_NQR_line_MHz": 1.76}, "O5": {"Vzz_1e21_V_per_m2": -12.3, "asymmetry": 0.65, "isotope": "17O", "quadrupole_coupling_size_MHz": 7.63, "highest_NQR_line_MHz": 2.14}, "O6": {"Vzz_1e21_V_per_m2": -11.3, "asymmetry": 0.95, "isotope": "17O", "quadrupole_coupling_size_MHz": 6.98, "highest_NQR_line_MHz": 1.86}}}, "structure": {"cell": {"a": 7.501, "b": 9.318, "c": 11.654, "alpha": 71.16, "beta": 75.8, "gamma": 71.25}, "sites": [["N", "2i", 0.4863, 0.1699, 0.6286], ["H", "2i", 0.0707, 0.1169, 0.3891], ["H", "2i", -0.0042, 0.2979, 0.2806], ["H", "2i", 0.1544, 0.6522, 0.0194], ["H", "2i", 0.0348, 0.5031, 0.0965], ["H", "2i", 0.1304, 0.7443, 0.3385], ["H", "2i", 0.1559, 0.5899, 0.556], ["H", "2i", 0.2111, 0.1641, 0.2403], ["H", "2i", 0.2306, 0.5026, 0.1539], ["H", "2i", 0.2205, 0.3613, 0.4286], ["H", "2i", 0.2356, 0.1645, 0.5169], ["H", "2i", 0.3062, 0.5102, 0.729], ["H", "2i", 0.2735, 0.2354, 0.0182], ["H", "2i", 0.3926, 0.384, -0.0165], ["H", "2i", 0.3787, 0.6648, 0.7467], ["H", "2i", 0.3775, 0.2059, 0.3705], ["H", "2i", 0.3671, 0.8972, 0.2251], ["H", "2i", 0.4288, 0.2774, 0.8754], ["H", "2i", 0.4495, 0.4962, 0.2963], ["Zn", "1a", 0, 0, 0], ["Zn", "2i", 0.2919, 0.066, 0.7435], ["C", "2i", 0.0255, 0.3245, 0.8078], ["C", "2i", 0.0405, 0.8978, 0.7581], ["C", "2i", 0.0674, 0.173, 0.2918], ["C", "2i", 0.1091, 0.5794, 0.1089], ["C", "2i", 0.2408, 0.7448, 0.383], ["C", "2i", 0.2543, 0.6603, 0.5042], ["C", "2i", 0.3179, 0.244, 0.4547], ["C", "2i", 0.408, 0.5812, 0.6921], ["C", "2i", 0.3951, 0.6652, 0.5601], ["C", "2i", 0.3723, 0.8289, 0.3197], ["C", "2i", 0.4056, 0.2685, -0.0271], ["C", "2i", 0.4279, 0.847, 0.9682], ["C", "2i", 0.4738, 0.249, 0.5102], ["O", "2i", -0.0165, 0.1215, 0.1282], ["O", "2i", 0.0659, 0.3845, 0.6972], ["O", "2i", 0.1018, 0.1769, 0.8582], ["O", "2i", 0.1545, -0.0277, 0.6798], ["O", "2i", 0.272, 0.8843, 0.036], ["O", "2i", 0.4586, 0.8967, 0.8518]], "relaxed_in": "r²SCAN+rVV10", "starting_structure": "a measured one from the Crystallography Open Database"}, "ground_state": {"method": "r²SCAN+rVV10", "program": "dft", "energy_above_hull_meV_per_atom": 108, "magnetic_order": "none"}, "notes_on_the_results": {"notes": ["By Löwdin's projections, N's p orbital along the axis of Vzz holds 1.57 electrons, and the two across it 1.23 each on average. These counts move charge from anions to cations, so they compare only between sites with like neighbours, and to about 0.03 electron. In our tests such counts followed large changes of a gradient, but not always those of about 10%.", "Where the asymmetry is near 1, Vzz's sign and axis say little.", "The remaining notes are on the crystal's structure and ground state.", "The crystal's relaxation moved far from the starting structure.", "Its volume ends 9% smaller and its cell's b ends 8% shorter than in the measured structure from which it began. The calculation leaves out thermal and zero-point expansion."]}, "run_times": {"this_property": ["r²SCAN+rVV10 single point with electric field gradients (79 atoms, 60 k-points): 60 s on 16 vCPUs (Intel Xeon).", "r²SCAN+rVV10 single point (79 atoms, 60 k-points): 82 s on 16 vCPUs (Intel Xeon).", "Together these used 38 vCPU-minutes."]}}